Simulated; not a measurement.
{"formula": "NaPrTe2", "space_group": "Fd-3m", "property": "band gap under pressure", "method": {"name": "r²SCAN+rVV10, from cells of slightly less and more volume with the shape and atoms relaxed, at 0 K", "program": "our DFT code", "known_error": "In our tests of r²SCAN on nine mostly stiff crystals without moments, the gap's dE/d ln V was on average 1.0 eV from the measured one and its dE/dP 7 meV per GPa, though a soft crystal's error per GPa can be many times that; none of those tests used our PAW files with 4f in the core."}, "notes": ["With 4f held in the core, the band edges are those of the other electrons, and the real crystal may have a 4f level between them.", "The slopes leave out spin–orbit coupling, which can change them.", "The remaining notes are on the crystal's structure and ground state.", "Pr is calculated as trivalent, with its 4f electrons held in the core, so their moment and levels are left out. Its PAW file is pslibrary's, regenerated with an added f projector that was set by agreement with VASP.", "The gap in r²SCAN+rVV10 is typically 20 to 30% too narrow, by our tests.", "With spin–orbit coupling a gap in r²SCAN+rVV10 is usually too narrow, so it needn't be nearer the real one than the gap without.", "The ground state's values with spin–orbit coupling are our DFT code's without it, plus the changes that VASP finds in r²SCAN, since our DFT code can't add it with our PAW files that hold 4f electrons in the core."], "caution": "The crystal's structure or ground state is in some doubt; see the notes after the results.", "values": {"gap_slope_with_pressure_meV_per_GPa": -78.2, "gap_slope_with_log_volume_eV": 2.55, "least_direct_gap_slope_with_log_volume_eV": 2.55, "hydrostatic_bulk_modulus_GPa": 32.6}, "structure": {"origin_choice": 2, "cell": {"a": 12.869}, "sites": [["Na", "16c", 0, 0, 0], ["Pr", "16d", 0.5, 0.5, 0.5], ["Te", "32e", 0.2516, 0.2516, 0.2516]], "relaxed_in": "r²SCAN+rVV10", "starting_structure": "a measured one from the Crystallography Open Database"}, "ground_state": {"method": "r²SCAN+rVV10", "program": "our DFT code", "energy_above_hull_meV_per_atom": 0, "band_gap_eV": 1.29, "band_gap_with_spin_orbit_eV": 1.0, "magnetic_order_without_4f_moments": "none"}, "notes_on_the_results": {"notes": ["With 2% less and more volume (steps of 0.02 in ln V), and the shape and atoms relaxed, the pressure changes by +0.69 and −0.62 GPa, which is a bulk modulus of 32.6 GPa.", "The r²SCAN+rVV10 gap changes by −52 meV when squeezed and by +50 meV when stretched, so dE/d ln V is 2.55 eV and dE/dP is −78.2 meV per GPa.", "The gap stays direct, so the least direct gap has nearly the same slope.", "The remaining notes are on the crystal's structure and ground state.", "An estimate puts this formula's other structure higher. It rests on a stored DFT result in VASP's r²SCAN, shifted by a fit to the scale of our DFT code's r²SCAN+rVV10. Only the shift depends on a structure that a learned potential relaxed.", "The ground state's band edges weren't searched for again with spin–orbit coupling, so its gap with that may be too wide."]}, "run_times": {"this_property": ["Our DFT code, r²SCAN+rVV10 relaxation in a fixed cell, 3 runs (16 atoms, 4×4×4 k-mesh): from 10 s (1 step) to 15 s (3 steps) on 16 vCPUs (AMD EPYC), summing to 40 s.", "Our DFT code, r²SCAN+rVV10 single point with band energies, 3 runs (16 atoms, 16 k-points, bands at 8 k-points): 11 to 16 s each on 4 vCPUs (AMD EPYC), summing to 39 s.", "Together these used 13 vCPU-minutes."]}}